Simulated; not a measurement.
{"formula": "MnPdAs", "space_group": "Pm", "property": "altermagnetism and spin splitting", "method": {"name": "r²SCAN", "program": "dft", "known_error": "Its classing of a given order agreed with a second analysis for all 137 antiferromagnets in our tests, so it is as sure as the calculated order and structure."}, "notes": ["The remaining notes are on the crystal's structure and ground state.", "r²SCAN can give a metal moments that are too large, or that the real one lacks, and can choose the wrong order.", "r²SCAN's large moments on Mn made several metals' volumes over 5% too large in our tests."], "caution": "The crystal's structure or ground state is in some doubt; see the notes after the results.", "values": {"is_altermagnet": false, "largest_spin_moment_within_a_sphere_μB": 3.75}, "structure": {"cell": {"a": 6.654, "b": 3.626, "c": 6.746, "beta": 119.1}, "sites": [["Mn", "1a", 0, 0, 0], ["Mn", "1a", 0.2584, 0, 0.7267], ["Mn", "1a", 0.5276, 0, 0.2843], ["Pd", "1b", 0.2412, 0.5, 0.3741], ["Pd", "1b", 0.6722, 0.5, 0.0057], ["Pd", "1b", 0.8784, 0.5, 0.617], ["As", "1a", 0.6013, 0, 0.6809], ["As", "1a", 0.9231, 0, 0.3338], ["As", "1b", 0.2743, 0.5, 0.0013]], "relaxed_in": "r²SCAN", "starting_structure": "a calculated one from the Open Quantum Materials Database"}, "ground_state": {"method": "r²SCAN", "program": "dft", "energy_above_hull_meV_per_atom": 93, "magnetic_order": "antiferromagnetic"}, "notes_on_the_results": {"notes": ["In the calculated order, spins are opposed in all of the Mn1–Mn2 pairs at 3.07 Å and in all of the Mn1–Mn3 pairs at 3.07 Å. An element's sites are numbered as they come in the structure. The real crystal's pattern can be another.", "It isn't an altermagnet, since a translation takes one spin's atoms to the other's, which makes the two spins' bands the same at every k-point. None of the orders that were searched is one.", "The remaining notes are on the crystal's structure and ground state.", "The crystal's relaxation began in space group P-62m with 9 atoms in the primitive cell, and didn't keep that symmetry.", "Another structure of this formula, one from the Materials Project in space group P-62m, lies 62 meV per atom below the crystal.", "A non-collinear magnetic order, of which none was calculated, is likely to be lower."]}}